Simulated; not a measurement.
{"formula": "VPtAl2", "space_group": "P4/mmm", "property": "relaxed structure and formation energy", "method": {"name": "r²SCAN", "program": "our DFT code", "known_error": "On magnetic metals in our tests, it missed measured formation enthalpies by 0.08 eV per atom and volumes by 2% on average. Its competing phases and elements may have used any of our builds. Put on one zero, their energies agreed within 0.13 meV per atom in nine of ten, but about one magnetic run in fifty ended in another state."}, "notes": ["A learned potential took the relaxation's first steps, and DFT finished it. No distortion of lower symmetry was looked for, except any that an order of spins or orbitals brings, so the crystal may be unstable against one.", "The values with spin–orbit coupling rest on a further run, with no atom moved and the spins started along c. All the others leave it out. In our tests on six compounds, our DFT code and VASP differed by 0.01 eV per atom on average in the coupling's effect on the formation energy.", "The hull is built from a list of measured and predicted phases of these elements, in the same method. Most of those were relaxed by a learned potential and then loosely by DFT, which in a few left the potential's cell as it was.", "In our tests the cohesive energies of 22 transition metals missed by 0.4 eV per atom on average, and a compound carries its elements' errors in proportion.", "The states at the Fermi level are averaged over about 0.1 eV.", "The formation energy is relative to bcc V, fcc Pt and fcc Al.", "Our list of phases has no other structure of this formula, so none was compared.", "r²SCAN can give a metal moments that are too large, or that the real one lacks, and can choose the wrong order."], "values": {"formation_energy_eV_per_atom": -0.734, "energy_above_hull_meV_per_atom": 88, "cohesive_energy_eV_per_atom": 5.12, "band_gap_eV": 0.0, "states_at_fermi_level_per_eV_per_atom": 0.39, "unenhanced_sommerfeld_coefficient_mJ_per_K2_per_mol_of_atoms": 0.92, "density_g_per_cm3": 8.61, "volume_Å3_per_atom": 14.47, "magnetic_order": "antiferromagnetic", "kind_of_order_is_decided_in_this_method": true, "net_moment_μB_per_formula_unit": 0.0, "formation_energy_with_spin_orbit_eV_per_atom": -0.722, "band_gap_with_spin_orbit_eV": 0.0, "states_at_fermi_level_with_spin_orbit_per_eV_per_atom": 0.41, "dimensions_of_bonding": 3, "is_polar": false, "nearest_neighbours_Å": {"Pt–Al": 2.68, "V–Al": 2.68}, "neighbours": {"V": "8 Al at 2.68 Å and 4 Pt at 2.90 Å [cuboctahedron]", "Pt": "8 Al at 2.68 Å and 4 V at 2.90 Å [cuboctahedron]", "Al": "4 V at 2.68 Å, 4 Pt at 2.68 Å and 4 Al at 2.90 Å [cuboctahedron]"}, "shortest_distances_of_other_pairs_Å": {"V–V": 3.44, "Pt–Pt": 3.44}, "lowest_mixture_of_other_formulas": [{"formula": "VPt2Al4", "space_group": "R-3m", "share_of_atoms": 0.831, "formation_energy_eV_per_atom": -0.922, "structure_is_by_analogy": true}, {"formula": "V3Al", "space_group": "Fm-3m", "share_of_atoms": 0.102, "formation_energy_eV_per_atom": -0.278, "structure_is_from": "our own calculations"}, {"formula": "V13Pt3", "space_group": "Fm-3", "share_of_atoms": 0.068, "formation_energy_eV_per_atom": -0.419, "structure_is_from": "our own calculations"}], "energy_above_that_mixture_meV_per_atom": 88}, "structure": {"cell": {"a": 4.1, "c": 3.443}, "sites": [["V", "1a", 0, 0, 0], ["Pt", "1c", 0.5, 0.5, 0], ["Al", "2e", 0, 0.5, 0.5]], "relaxed_in": "r²SCAN", "before_relaxation": {"source": "a calculated one from the Alexandria database", "space_group": "P4/mmm", "cell": {"a": 4.014, "c": 3.586}, "sites": [["V", "1a", 0, 0, 0], ["Pt", "1c", 0.5, 0.5, 0], ["Al", "2e", 0, 0.5, 0.5]]}}, "run_times": {"relaxation_and_ground_state": ["The learned potential PET-OMat, first guess at the structure, which DFT may not use (4 atoms): 13 s on 4 vCPUs (AMD EPYC).", "Our DFT code, r²SCAN single point, 12 runs: from 3 s (4 atoms, 504 k-points, light settings) to 39 s (16 atoms, 144 k-points, spin-polarised, light settings) on 4 vCPUs, summing to 3.0 min.", "Our DFT code, r²SCAN single point, 3 runs (spin-polarised): from 8 s (8 atoms, 1,944 k-points) to 15 s (16 atoms, 144 k-points, light settings) on 16 vCPUs, summing to 37 s.", "Our DFT code, r²SCAN relaxation (4 atoms, 686 k-points, spin-polarised, 5 steps): 23 s on 4 vCPUs (Intel Xeon).", "Our DFT code, r²SCAN relaxation, 5 runs (spin-polarised): from 6 s (8 atoms, 336 k-points, 5 steps) to 14 s (4 atoms, 3,718 k-points, 4 steps) on 16 vCPUs, summing to 51 s.", "Our DFT code, r²SCAN single point with band energies (8 atoms, 1,944 k-points, bands at 175 k-points, spin-polarised): 10 s on 16 vCPUs (AMD EPYC).", "Our DFT code, r²SCAN single point with density of states (8 atoms, 245 k-points, 1,960-point k-mesh for the density of states, spin-polarised): 7 s on 16 vCPUs (AMD EPYC).", "Our DFT code, r²SCAN+SOC single point with density of states (8 atoms, 245 k-points, 1,960-point k-mesh for the density of states): 13 s on 16 vCPUs (AMD EPYC).", "Together these used 46 vCPU-minutes."]}}